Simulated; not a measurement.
{"step": "Ir(MeCp)(cod)* → Ir(MeCp)* + cod*", "covered_by": "H*, 10 in the cell, or 5.5 a nm²", "abbreviations": {"MeCp": "methylcyclopentadienyl, C6H7", "cod": "1,5-cyclooctadiene, C8H12"}, "face": "Ir(211)", "about": "Part of a network of reactions for the thermal atomic layer deposition of Ir on itself. The slab was cut from the crystal at rev-vdW-DF2's lattice (a = 3.859 Å), and is 8.5 Å thick, with its lowest 50% of atoms held. It has (111) terraces three atoms wide, between (100) steps. In rev-vdW-DF2's tests of this slab with Cl, CO and an adatom, a finer k-mesh than the energies' moved an energy of adsorption by up to 0.008 eV (0.4%), a wider cell (where the site was the same) by 0.009 eV (0.5%), and more held layers by 0.02 eV (1.2%), where the percentages are of those energies' mean size.", "method": "Plane-wave PAW DFT in our DFT code. rev-vdW-DF2 made the structures and vibrations, from starts that learned potentials proposed, and r²SCAN+rVV10, optB88-vdW and RPBE are single points on those structures. optB88-vdW is close kin to rev-vdW-DF2, so their agreement shows little. RPBE has no dispersion, so it binds large fragments too weakly, to the slab and to each other. A star marks what is adsorbed. Energies are electronic, with no zero-point energy unless they say so. PET-MAD ran with D3 dispersion. The slab is Ir120, with its lowest 60 atoms held, in a cell of 1.82 nm² by 25 Å, with a dipole correction. Its k-mesh is 2×2 shifted for structures and 2×2 shifted for energies, which are extrapolated from a Gaussian smearing of 0.2 eV. Each energy had a search for lower electronic states. rev-vdW-DF2's also tested for a magnet, and the other methods have spin only where it found one. In a bond or a structure the slab's atoms are marked (s) and the layer's (l), and z is from the slab's highest atom under the layer alone. Atoms count as bonded within 1.22 times the sum of their covalent radii plus 0.1 Å, and hollows of different stacking aren't told apart. Wavenumbers are with the slab held still, so by the reduced mass the stretch of a bond to one of its atoms is too low, by up to about half where that atom is much the lighter. The layer is held still too, so the stretch of a heavy atom's bond to one of its light atoms can be several times too low. The layer's copies are spectators, and whatever the equation names is added to them. Every structure has that same count, which stay whole on the slab but are arranged anew, and its energy is taken against the layer alone, as its own search arranged it, which needn't be the lowest way. What is added can squeeze the spectators into the rest of a small cell, which can cost more than on a wide face at this coverage. Only a metal atom that is added, bare or in a complex, may bond to spectators, and not if one of its ligands is their like. Any other bond to one counts as another species, and so as another step. Whether such a layer would form, or last at a process's temperature, isn't tested here. Each reactant and product is at its lowest found, in a cell of its own with the whole layer. But Ir(MeCp)(cod)* was sought by landing the free molecule, so a lower form may lie behind a barrier. A path may pass through such a form, and the values still count from the given one.", "the_layer_alone_in_rev-vdW-DF2": {"copies_by_their_bonds": {"H to 2 Ir": 10}}, "search": "The learned potential PET-MAD began 32 scans, tried tops in 96 further arrangements of the spectators, and refined the lowest. Another search began from a low pose of Ir(MeCp)(cod)* that DFT had relaxed. DFT tried only the lowest few paths, and a lower one may exist. Moves between sites, of the spectators too, are taken to be faster than the step.", "known_errors": ["Against 15 barriers of small molecules on Ru, Rh, Ir and NiAl, derived from measurements (three are those of functionals that match molecular beams, one of them RPBE), the mean absolute error was 0.41 eV (46% of the mean size) in rev-vdW-DF2, 0.50 (55%) in r²SCAN+rVV10, 0.35 (39%) in optB88-vdW and 0.16 (18%) in RPBE. On average rev-vdW-DF2 put the 7 from the gas 0.56 eV (77%) too low, the 5 splittings on the surface 0.29 eV (31%) too low and the 3 recombinations 0.28 eV (22%) too high. In rev-vdW-DF2, 29 differences between them of over 0.2 eV (0.87 on average) were 58% off, and 86% had the right sign. So rev-vdW-DF2 missed our pass mark (0.2 eV and 25%, with differences under 50% off and 85% right in sign). RPBE met it. Trends between faces are barely tested. No measured case had a halogen, a precursor or a large ligand, or was on Mo or a silicide.", "In all 26 whole reactions that were checked against tabulated enthalpies (of metal halides, carbonyls and RuO₄), all four methods put the way from the gaseous precursor to the film too far uphill, by a mean 1.6 to 1.9 eV a molecule (47% to 57% of the mean size). Their spread doesn't show this error, and how it's shared among the steps is unknown.", "That check is of clean faces. Among spectators only two values were checked, water's binding among O on Ru and CO's barrier to burning among O on Rh (with 0.44 of a layer, against the measured 0.5), and the mean absolute error was 0.18 eV (20% of the mean size) in rev-vdW-DF2, 0.33 (37%) in r²SCAN+rVV10, 0.18 (21%) in optB88-vdW and 0.27 (30%) in RPBE. These are too few for a pass.", "A lower arrangement may exist. A fragment that is no step's reactant has seldom had such a start.", "Of 161 random states and tops on covered faces, a search twice as long from another seed found one lower by over 0.1 eV for 29 (18%), by 1.12 eV at most, and only a higher one for 25. It found one for 1 of the 2 that had none.", "In 14 random cases with no spin in the narrower cells, VASP's r²SCAN+rVV10 gave the saddles' heights over their two ends within 0.008 eV of this program's on average (1.0% of their mean size), and 0.04 eV at worst."], "outcome": "The top is a saddle that was converged on DFT's forces, with a negative curvature along its mode. DFT relaxations from its two sides gave the structures before and after it. Those could stop at 0.05 eV/Å, so either may be a shelf and no true minimum.", "top_above_the_reactants_eV": {"covered": {"rev-vdW-DF2": 0.85, "r²SCAN+rVV10": 0.77, "optB88-vdW": 0.98, "RPBE": 1.15, "range": "0.38 eV, 41% of their mean size (0.21 eV without RPBE)"}, "clean": {"rev-vdW-DF2": 0.78, "r²SCAN+rVV10": 0.72, "optB88-vdW": 0.82, "RPBE": 0.85}}, "top_above_the_free_molecule_eV": {"covered": {"rev-vdW-DF2": -2.24, "r²SCAN+rVV10": -2.94, "optB88-vdW": -2.05, "RPBE": 1.3, "range": "4.24 eV, 199% of their mean size (0.89 eV without RPBE)", "signs": "differ, but only by RPBE's"}, "clean": {"rev-vdW-DF2": -3.58, "r²SCAN+rVV10": -4.35, "optB88-vdW": -3.43, "RPBE": -0.28}}, "rates": {"about": "By transition-state theory, at kT/h over the highest in free energy of the top and the two sides, with no tunnelling, diffusion or count of equivalent paths. Where two fragments meet, a constant is per site, and is to be multiplied by both coverages. The adsorbate's atoms vibrate harmonically on a rigid slab, with imaginary modes and those under 50 cm⁻¹ raised to that, which understates the entropy of what is loosely bound. They leave out the layer's own vibrations and the entropy of its arrangements. The products apart have no energy here, so no rise to them is counted.", "°C": [200, 300, 400], "forward": {"rev-vdW-DF2_zero_point_change_to_the_top_eV": -0.14, "rev-vdW-DF2_prefactor_over_the_top_at_300_°C_per_s": "2.1e+12", "log10_rate_constant_per_s": {"rev-vdW-DF2": [4.7, 6.1, 7.1], "r²SCAN+rVV10": [5.6, 6.8, 7.7], "optB88-vdW": [3.3, 5.0, 6.1], "RPBE": [1.5, 3.5, 4.8], "range": [4.1, 3.3, 2.9], "range_without_RPBE": [2.3, 1.8, 1.6]}}, "from_the_gas": {"about": "Of an ideal gas that is trapped at every collision, and then either leaves or takes this step, on 15 sites a nm². It assumes a free way to where the path begins, which may be a ready hole in the layer, so the real chance may be orders of magnitude lower.", "collisions_per_site_and_s_at_10_Pa": [4100.0, 3800.0, 3500.0], "log10_chance_per_collision_if_the_way_in_is_free": {"rev-vdW-DF2": [0.0, 0.0, 0.0], "r²SCAN+rVV10": [0.0, 0.0, 0.0], "optB88-vdW": [0.0, 0.0, 0.0], "RPBE": [-20.3, -18.0, -16.3], "range": [20.3, 18.0, 16.3], "range_without_RPBE": [0.0, 0.0, 0.0]}}}, "in_rev-vdW-DF2": {"apart": {"Ir(MeCp)(cod)*": "Ir to 2 Ir; C to 1 Ir (×4)"}, "along_the_path": {"before": {"eV_against_the_top_on_the_structures_mesh": -0.17, "parting_Ir1–C15_Å": 2.11, "bonded": "Ir to 5 Ir; C to 1 Ir (×7)"}, "top": {"eV_against_the_top_on_the_structures_mesh": 0.0, "parting_Ir1–C15_Å": 2.4, "bonded": "Ir to 5 Ir; C to 1 Ir (×8)"}, "after": {"eV_against_the_top_on_the_structures_mesh": -0.11, "parting_Ir1–C15_Å": 2.95, "bonded": "Ir to 5 Ir; C to 1 Ir (×8)"}}, "at_the_top": {"bonds_to_the_slab_Å": {"Ir1–Ir(s)": [2.58, 2.65, 2.67, 2.74, 2.79], "C6–Ir(s)": [2.31], "C9–Ir(s)": [2.11], "C11–Ir(s)": [2.19], "C13–Ir(s)": [2.21], "C15–Ir(s)": [2.37], "C17–Ir(s)": [2.09], "C25–Ir(s)": [2.18], "C27–Ir(s)": [2.14]}, "own_bonds_Å": {"C2–C6": 1.5, "Ir1–C7": 2.2, "C6–C7": 1.52, "C7–C9": 1.52, "C9–C11": 1.52, "C6–C13": 1.44, "C11–C13": 1.48, "Ir1–C15": 2.4, "C15–C17": 1.47, "C17–C19": 1.52, "C19–C22": 1.55, "C22–C25": 1.53, "C25–C27": 1.52, "C27–C29": 1.52, "C15–C32": 1.53, "C29–C32": 1.54}, "bader_charge_e": -0.35, "bader_charges_e": {"Ir1": 0.13, "C2": 0.03, "C6": -0.05, "C7": -0.12, "C9": -0.1, "C11": -0.09, "C13": -0.09, "C15": -0.16, "C17": -0.11, "C19": 0.04, "C22": 0.04, "C25": -0.09, "C27": -0.1, "C29": 0.05, "C32": 0.05}, "work_function_eV": {"the_layer_alone": 5.71, "with_it": 4.38}, "wavenumbers_cm-1": "52i 83 92 106 114 134 141 152 160 183 196 206 222 231 240 263 302 306 353 361 396 409 432 482 505 509 543 599 612 631 650 724 727 735 785 794 802 820 841 848 849 874 912 916 928 950 961 966 974 986 1001 1003 1006 1011 1037 1095 1118 1126 1168 1174 1179 1192 1204 1208 1217 1235 1258 1262 1264 1268 1289 1316 1330 1341 1348 1350 1358 1401 1416 1418 1422 1429 1443 2730 2775 2814 2857 2870 2874 2884 2904 2908 2911 2913 2939 2946 2963 2968 2994 3024 3030 3070", "to_the_nearest_spectators_Å": ["H10–H(l) 1.99", "H18–H(l) 2.55", "H18–H(l) 2.59"], "structure_Å": "Ir1 0.00 0.00 0.79; C2 3.03 1.01 2.89; H3 2.48 1.82 2.39; H4 2.50 0.78 3.83; H5 4.03 1.37 3.13; C6 3.05 -0.25 2.06; C7 1.74 -0.94 1.76; H8 1.15 -1.02 2.72; C9 2.19 -2.32 1.30; H10 1.49 -3.13 1.49; C11 3.62 -2.56 1.79; H12 3.76 -3.38 2.50; C13 4.11 -1.22 2.16; H14 4.97 -1.08 2.82; C15 -1.67 0.85 2.29; H16 -0.77 1.50 2.42; C17 -2.86 1.66 2.03; H18 -2.67 2.76 2.10; C19 -4.24 1.37 2.59; H20 -4.26 1.71 3.65; H21 -4.92 2.06 2.06; C22 -4.87 -0.04 2.54; H23 -5.96 0.11 2.41; H24 -4.76 -0.51 3.54; C25 -4.45 -1.13 1.55; H26 -5.28 -1.86 1.54; C27 -3.16 -1.87 1.81; H28 -3.39 -2.95 1.82; C29 -2.29 -1.63 3.05; H30 -1.42 -2.30 2.95; H31 -2.85 -2.01 3.93; C32 -1.80 -0.21 3.38; H33 -2.47 0.22 4.14; H34 -0.82 -0.31 3.87; Ir(s) -0.33 1.46 -1.41; Ir(s) 0.20 -1.23 -1.46; Ir(s) 2.06 0.58 -0.77; Ir(s) -2.50 1.02 0.08; Ir(s) -2.01 -1.69 0.02; Ir(s) 4.41 -0.28 0.19; Ir(s) 2.61 -2.13 -0.76; Ir(s) 4.93 -3.02 0.09; Ir(s) -4.43 -0.78 -0.60; H(l) 0.14 -3.89 0.23; H(l) -1.40 3.96 0.25; H(l) -3.14 5.12 1.13"}}, "notes": ["Ir(MeCp)(cod)* is bound differently on the clean face (Ir to 4 Ir; C to 1 Ir (×6)), so the two faces' values are of unlike states.", "On the clean face, the Ir–C distance is already 2.60 Å in the minimum before the saddle, which is past what counts as a bond. ", "In RPBE the reactant lies above the free molecule at this structure, so barriers and rates from that state mean little there."], "doubts": ["The barrier to getting through the layer from the gas has no estimate here, and may be what limits this step.", "Some of these results are doubtful; see the notes after them."], "notes_on_the_results": {"doubts": ["Ir(MeCp)(cod)* has a ring that lies on the surface, and holds its Ir by only one carbon, so it's well on the way to splitting.", "Ir(MeCp)(cod)* on the clean face has a ring that lies on the slab, and holds its Ir by only one carbon, so it's well on the way to splitting."]}, "run_times": ["a search for a fragment's layers with the learned potential PET-MAD (163 atoms): 3,599 s on 16 vCPUs (AMD EPYC).", "anneals by molecular dynamics, and relaxations with a learned potential, and not DFT (130 atoms): 64 s on one shared H100.", "relaxations with a learned potential, and not DFT (130 atoms): 1 s on one shared H100.", "rev-vdW-DF2 relaxation of a slab in our DFT code, 4 runs (130 atoms): 131 to 173 s each on 16 vCPUs (AMD EPYC).", "rev-vdW-DF2 single point on a slab in our DFT code, with a search for lower electronic states, 4 runs (130 to 164 atoms): 121 to 466 s each on 16 vCPUs (AMD EPYC).", "a search for a fragment's poses with the learned potential PET-MAD (154 atoms): 2,899 s on 16 vCPUs (Intel Xeon).", "a search for a step's saddles with the learned potential PET-MAD, 3 runs (154 to 164 atoms): 3,273 to 9,303 s each on 16 vCPUs (AMD EPYC).", "a search for a fragment's poses among spectators with the learned potential PET-MAD (164 atoms): 1,885 s on 16 vCPUs (AMD EPYC).", "rev-vdW-DF2 search for a saddle and its ends in our DFT code, with the learned potential PET-MAD choosing the steps, 2 runs (164 atoms): 1,336 to 2,998 s each on 16 vCPUs (AMD EPYC, Intel Xeon).", "r²SCAN+rVV10 single point on a slab in our DFT code, with a search for lower electronic states, 2 runs (130 to 164 atoms): 286 to 549 s each on 16 vCPUs (AMD EPYC, Intel Xeon).", "optB88-vdW single point on a slab in our DFT code, with a search for lower electronic states, 2 runs (130 to 164 atoms): 120 to 171 s each on 16 vCPUs (AMD EPYC, Intel Xeon).", "RPBE single point on a slab in our DFT code, with a search for lower electronic states, 2 runs (130 to 164 atoms): 70 to 123 s each on 16 vCPUs (AMD EPYC, Intel Xeon).", "rev-vdW-DF2 relaxation of a held top in our DFT code, with the learned potential PET-MAD choosing the steps (164 atoms): 566 s on 16 vCPUs (Intel Xeon).", "rev-vdW-DF2 force constants of an adsorbate by finite differences in our DFT code, 6 runs (164 atoms): 1,292 to 2,115 s each on 16 vCPUs (AMD EPYC, Intel Xeon)."]}